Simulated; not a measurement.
{"formula": "Sc5ZrCu4", "space_group": "P4/mmm", "property": "relaxed structure and formation energy", "method": {"name": "r²SCAN", "program": "dft", "known_error": "On alloys and other crystals with few anions or none in our tests, it missed measured formation enthalpies by 0.05 eV per atom and volumes by 1.5% on average. Its competing phases and elements may have used any of our builds. Put on one zero, their energies agreed within 0.13 meV per atom in nine of ten, but about one magnetic run in fifty ended in another state."}, "notes": ["A learned potential took the relaxation's first steps, and DFT finished it. No distortion of lower symmetry was looked for, except any that an order of spins or orbitals brings, so the crystal may be unstable against one.", "The hull is built from a list of measured and predicted phases of these elements, in the same method. Most of those were relaxed by a learned potential and then loosely by DFT, which in a few left the potential's cell as it was.", "In our tests the cohesive energies of 22 transition metals missed by 0.4 eV per atom on average, and a compound carries its elements' errors in proportion.", "The states at the Fermi level are averaged over about 0.1 eV.", "A label such as Sc1 counts that element's sites, in the structure's order.", "The formation energy is relative to hcp Sc (ferromagnetic in r²SCAN, unlike the real metal; the moments lower that metal by about 40 meV per Sc atom), ω-Zr (lower in r²SCAN than its usual form) and fcc Cu.", "Our list of phases has no other structure of this formula, so none was compared."], "caution": "Some of these results are doubtful; see the notes after them.", "structure": {"cell": {"a": 3.225, "c": 17.607}, "sites": [["Sc", "1a", 0, 0, 0], ["Sc", "2g", 0, 0, 0.1843], ["Sc", "2g", 0, 0, 0.3698], ["Zr", "1d", 0.5, 0.5, 0.5], ["Cu", "2h", 0.5, 0.5, 0.0915], ["Cu", "2h", 0.5, 0.5, 0.2767]], "relaxed_in": "r²SCAN", "before_relaxation": {"source": "a calculated one from the Alexandria database", "space_group": "P4/mmm", "cell": {"a": 3.233, "c": 17.727}, "sites": [["Sc", "1a", 0, 0, 0], ["Sc", "2g", 0, 0, 0.1868], ["Sc", "2g", 0, 0, 0.3729], ["Zr", "1d", 0.5, 0.5, 0.5], ["Cu", "2h", 0.5, 0.5, 0.0928], ["Cu", "2h", 0.5, 0.5, 0.2787]]}}, "values": {"formation_energy_eV_per_atom": -0.205, "energy_above_hull_meV_per_atom": 20, "cohesive_energy_eV_per_atom": 4.35, "band_gap_eV": 0.0, "states_at_fermi_level_per_eV_per_atom": 0.74, "unenhanced_sommerfeld_coefficient_mJ_per_K2_per_mol_of_atoms": 1.75, "density_g_per_cm3": 5.17, "volume_Å3_per_atom": 18.32, "magnetic_order": "antiferromagnetic", "kind_of_order_is_decided_in_this_method": false, "net_moment_μB_per_formula_unit": 0.0, "dimensions_of_bonding": 3, "is_polar": false, "nearest_neighbours_Å": {"Sc–Cu": 2.79, "Zr–Zr": 3.23}, "neighbours": {"Sc1": "8 Cu at 2.79 Å and 6 Sc (4 at 3.23 and 2 at 3.25 Å)", "Sc2": "8 Cu (4 at 2.80 and 4 at 2.81 Å) and 6 Sc (4 at 3.23, 1 at 3.25 and 1 at 3.27 Å)", "Sc3": "4 Cu at 2.81 Å, 5 Sc (4 at 3.23 and 1 at 3.27 Å) and 4 Zr at 3.23 Å", "Zr": "4 Zr at 3.23 Å and 8 Sc at 3.23 Å [cuboctahedron]", "Cu1": "8 Sc (4 at 2.79 and 4 at 2.81 Å) and 6 Cu (1 at 3.22, 4 at 3.23 and 1 at 3.26 Å)", "Cu2": "8 Sc (4 at 2.80 and 4 at 2.81 Å) and 5 Cu (4 at 3.23 and 1 at 3.26 Å)"}, "shortest_distances_of_other_pairs_Å": {"Zr–Cu": 3.93}, "lowest_mixture_of_other_formulas": [{"formula": "ScCu", "space_group": "Pm-3m", "share_of_atoms": 0.625, "formation_energy_eV_per_atom": -0.27, "structure_is_from": "the Materials Project"}, {"formula": "Sc2Cu", "space_group": "Pnma", "share_of_atoms": 0.263, "formation_energy_eV_per_atom": -0.205, "structure_is_by_analogy": true}, {"formula": "ScZr8", "space_group": "P6/mmm", "share_of_atoms": 0.113, "formation_energy_eV_per_atom": -0.02, "structure_is_by_analogy": true}], "energy_above_that_mixture_meV_per_atom": 20}, "notes_on_the_results": {"notes": ["The relaxed crystal is itself among the listed phases, one from Alexandria.", "The magnetic order is undecided, since the lowest states are too close to rank with confidence. Only some starts reach its moments, and DFT often gives such a metal moments that the real one lacks, so this one's may not be real."]}, "run_times": {"relaxation_and_ground_state": ["The learned potential PET-MAD, first guess at the structure, which DFT may not use (10 atoms): 14 s on 4 vCPUs (AMD EPYC).", "r²SCAN single point, 15 runs: from 11 s (10 atoms, 196 k-points, spin-polarised, light settings) to 2.7 min (20 atoms, 256 k-points, spin-polarised) on 4 vCPUs, summing to 9.8 min.", "r²SCAN relaxation (10 atoms, 256 k-points, 4 steps): 32 s on 4 vCPUs (Intel Xeon Platinum 8259CL).", "r²SCAN single point with band energies (20 atoms, 256 k-points, bands at 85 k-points, spin-polarised): 47 s on 16 vCPUs (AMD EPYC).", "Together these used 55 vCPU-minutes."]}}